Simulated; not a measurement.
{"formula": "Pd9PtSn2", "space_group": "P4/mmm", "property": "optical response and colour of a metal", "method": {"name": "r²SCAN", "program": "dft", "known_error": "In our tests on 21 metals, its reflectance near 633 nm missed the measured one by 4 percentage points in the median, but by 19 to 28 in copper, TiN and AuAl₂, and in an earlier test by 38 in VN."}, "notes": ["The spectrum is that of independent particles, without local fields or spin–orbit coupling. The free electrons' damping isn't calculated, but taken as 0.1 eV. The transitions between bands are smeared by 0.1 eV, and their lifetimes, which would smooth peaks and dips, are left out.", "A reflectance is a flat surface's at normal incidence, and the colour is that of its mirror reflection in daylight. They and ε are means over polarisations. The film is free-standing and has that mean ε, and the sunlight is AM1.5G. The sphere is far smaller than the wavelength, and a value for a range is a mean over photon energy.", "The lowest plasmon is taken as the first energy at which ε₁ rises through zero with an ε₂ under 2, or under 5 if that zero is sharp."], "values": {"unscreened_plasma_energy_of_free_electrons_eV": 3.3, "least_unscreened_plasma_energy_over_polarisations_eV": 2.9, "polarisation_of_plasmon_and_onset": "across c", "lowest_plasmon_eV": null, "interband_onset_eV": null, "reflectance_percent": {"450 nm": 59, "550 nm": 62, "633 nm": 65, "650 nm": 65}, "permittivity_at_633_nm": {"ε1": -9.4, "ε2": 23}, "interband_ε2": {"0.5 eV": 110, "0.75 eV": 58, "1 eV": 53, "1.25 eV": 44, "1.5 eV": 32, "2 eV": 22, "3 eV": 12, "5 eV": 5.7}, "plasmonic_quality_−ε1/ε2_at_633_nm": 0.41, "colour_CIELAB": {"L*": 83, "a*": 2, "b*": 3, "C*": 3}, "sunlight_absorbed_by_an_opaque_piece_percent": 34, "daylight_through_a_10_nm_film_percent": 22, "width_of_hyperbolic_range_eV": 0.0, "absorption_of_a_small_sphere_in_water_um2_per_um3": {"400 to 700 nm": 16, "700 to 1350 nm": 3.8}, "mean_interband_ε2_from_800_to_2500_nm": 53}, "structure": {"cell": {"a": 3.996, "c": 11.764}, "sites": [["Pd", "1a", 0, 0, 0], ["Pd", "2e", 0, 0.5, 0.5], ["Pd", "2g", 0, 0, 0.3314], ["Pd", "4i", 0, 0.5, 0.1651], ["Pt", "1c", 0.5, 0.5, 0], ["Sn", "2h", 0.5, 0.5, 0.3291]], "relaxed_in": "r²SCAN", "starting_structure": "a calculated one from the Alexandria database"}, "ground_state": {"method": "r²SCAN", "program": "dft", "energy_above_hull_meV_per_atom": 23, "magnetic_order": "none"}, "notes_on_the_results": {"notes": ["The free electrons' plasma energy is 3.30 eV (3.5 across c and 2.9 along c). The plasmon is given for light polarised across c, where the crystal conducts best. That polarisation's ε₁ first rises through zero at 6.94 eV, but with an ε₂ of 3.7 that is too damped to count as a plasmon. With such a loss a zero counts only if its width is under a fifth of its energy, and this one's width is more than that energy. That polarisation has no plasmon up to 24 eV.", "For light polarised across c, the ε₂ of the transitions between bands is already over 1 at 0.3 eV, the lowest energy that is looked at, so no onset is given.", "The absorption of a small sphere of it in water has no strong, clear peak between 0.5 and 5 eV, but rises to 77 μm² per μm³ by 5 eV. The sphere's plasmon needs ε₁ near −3.5 and a small ε₂.", "From 6.94 eV to 7.39 eV, ε₁ is negative for one polarisation and positive for another, and that is the widest of several such stretches. But to count as hyperbolic it has to be larger in size than ε₂ in both, and no such range is 0.05 eV wide. Within that stretch it comes nearest at 7.16 eV, where ε is 0.12 + 3.8i across c and −0.25 + 3.5i along c."]}, "run_times": {"this_property": ["r²SCAN single point with independent-particle optics (12 atoms, 324 k-points, 162-point k-mesh for the optics, 212 bands, k·p interpolation between the k-points): 3.4 min on 4 vCPUs (AMD EPYC)."]}}